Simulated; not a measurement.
{"formula": "Ba3BiO3Cl3", "space_group": "Pnma", "property": "phonon spectrum", "method": {"name": "harmonic phonons by finite displacements in r²SCAN+rVV10", "program": "The DFT code for the forces and phonopy 4.13 for the interpolation, with our own scripts for the force constants and sums", "known_error": "In our tests of r²SCAN on insulators without moments, the highest optical frequency at Γ, without any longitudinal shift, was typically 1.3% from the measured one (91 crystals) and the entropy at 298 K 1.2% (62), with nine in ten within about 6 and 4%, but one soft polar mode was 30% too low."}, "notes": ["The force constants are from frozen waves at 8 distinct wavevectors, on a superlattice that is at least 14 Å across.", "The LO–TO splitting is from Born charges and ε∞ found by perturbation theory with r²SCAN.", "The sums over the modes are given whether or not the crystal survives to each temperature, and leave out anharmonicity and thermal expansion.", "An instability between the calculated wavevectors could be missed, as could a weak one to a uniform strain.", "The Debye temperature is that of a Debye spectrum with the same mean frequency, and can lie far from the usual one, which rests on the sound waves.", "The dispersion's lines are in the reciprocal axes of the conventional cell, and run from Γ up to the wave that doubles the primitive cell. A point with * is interpolated, which is least sure for the lowest branches, and can make a real mode imaginary. At ζ = 0 the longitudinal modes have their shift for that direction. Only the lowest and the highest modes are listed, and … stands for the rest.", "Wavevectors q are in the reciprocal axes of the conventional cell.", "The vibrations are calculated without spin–orbit coupling, which can shift them with such heavy atoms.", "The remaining notes are on the crystal's structure and ground state.", "Without spin–orbit coupling, a wide gap in r²SCAN+rVV10 of an oxide of Bi is typically within about 10% of the measured edge of absorption.", "With spin–orbit coupling a gap in r²SCAN+rVV10 is usually too narrow, so it needn't be nearer the real one than the gap without."], "caution": "The crystal's structure or ground state is in some doubt; see the notes after the results.", "structure": {"cell": {"a": 7.008, "b": 12.008, "c": 11.963}, "sites": [["Ba", "4c", 0.1479, 0.25, 0.0244], ["Ba", "8d", 0.1714, 0.0685, 0.3884], ["Bi", "4c", 0.0962, 0.25, 0.6309], ["O", "4c", 0.2839, 0.25, 0.4985], ["O", "8d", 0.0712, 0.6277, 0.4444], ["Cl", "4c", 0.4143, 0.25, 0.234], ["Cl", "8d", 0.1135, 0.5061, 0.135]], "relaxed_in": "r²SCAN+rVV10", "starting_structure": "a measured one from the Crystallography Open Database"}, "values": {"has_imaginary_modes": false, "highest_frequency_cm-1": 616, "optical_frequencies_at_gamma_cm-1": [24, 34, 41, 42, 49, 53, 55, 56, 58, 58, 58, 60, 64, 66, 67, 68, 68, 68, 69, 70, 77, 79, 81, 82, 82, 82, 85, 93, 93, 93, 93, 95, 96, 97, 98, 98, 100, 103, 107, 110, 113, 115, 117, 119, 120, 120, 121, 121, 124, 125, 126, 126, 126, 127, 128, 131, 135, 139, 140, 140, 141, 143, 147, 148, 151, 152, 153, 154, 154, 163, 164, 165, 166, 169, 170, 172, 172, 179, 190, 199, 202, 206, 206, 212, 212, 217, 220, 224, 227, 258, 258, 262, 264, 318, 324, 332, 333, 335, 336, 345, 348, 359, 359, 361, 373, 500, 501, 519, 519, 522, 529, 536, 537, 600, 604, 613, 616], "frequencies_at_zone_boundary_cm-1": {"q = (0, 0, 1/2)": [19, 19, 21, 21, 31, 31, 48, 48, 53, 53, 55, 55, 56, 56, 60, 60, 68, 68, 70, 70, 70, 70, 73, 73, 80, 80, 82, 82, 83, 83, 91, 91, 93, 93, 97, 97, 98, 98, 99, 99, 103, 103, 111, 111, 114, 114, 118, 118, 119, 119, 124, 124, 127, 127, 128, 128, 131, 131, 136, 136, 137, 137, 140, 140, 148, 148, 152, 152, 153, 153, 156, 156, 160, 160, 168, 168, 169, 169, 171, 171, 197, 197, 202, 202, 206, 206, 212, 212, 220, 220, 226, 226, 258, 258, 263, 263, 321, 321, 332, 332, 341, 341, 348, 348, 360, 360, 372, 372, 500, 500, 519, 519, 529, 529, 533, 533, 608, 608, 616, 616], "q = (1/2, 0, 0)": [20, 20, 38, 38, 41, 41, 42, 42, 50, 50, 51, 51, 53, 53, 62, 62, 67, 67, 67, 67, 70, 70, 71, 71, 80, 80, 89, 89, 89, 89, 91, 91, 93, 93, 96, 96, 98, 98, 102, 102, 104, 104, 111, 111, 117, 117, 117, 117, 119, 119, 120, 120, 131, 131, 132, 132, 134, 134, 137, 137, 139, 139, 139, 139, 150, 150, 154, 154, 160, 160, 163, 163, 168, 168, 169, 169, 170, 170, 171, 171, 180, 180, 186, 186, 206, 206, 211, 211, 223, 223, 231, 231, 260, 260, 261, 261, 325, 325, 330, 330, 332, 332, 339, 339, 368, 368, 383, 383, 501, 501, 521, 521, 530, 530, 550, 550, 608, 608, 611, 611], "q = (1/2, 0, 1/2)": [21, 21, 39, 39, 40, 40, 45, 45, 46, 46, 51, 51, 52, 52, 63, 63, 67, 67, 68, 68, 68, 68, 70, 70, 82, 82, 87, 87, 89, 89, 89, 89, 96, 96, 96, 96, 100, 100, 100, 100, 104, 104, 112, 112, 116, 116, 116, 116, 118, 118, 121, 121, 132, 132, 133, 133, 133, 133, 135, 135, 136, 136, 139, 139, 151, 151, 159, 159, 162, 162, 163, 163, 166, 166, 168, 168, 171, 171, 171, 171, 181, 181, 184, 184, 206, 206, 211, 211, 224, 224, 230, 230, 260, 260, 261, 261, 326, 326, 328, 328, 333, 333, 338, 338, 368, 368, 383, 383, 502, 502, 521, 521, 530, 530, 548, 548, 609, 609, 611, 611], "q = (0, 1/2, 0)": [22, 22, 22, 22, 39, 39, 47, 47, 47, 47, 52, 52, 61, 61, 63, 63, 67, 67, 73, 73, 73, 73, 77, 77, 81, 81, 81, 81, 84, 84, 84, 84, 92, 92, 95, 95, 98, 98, 101, 101, 105, 105, 107, 107, 112, 112, 119, 119, 120, 120, 124, 124, 125, 125, 128, 128, 134, 134, 136, 136, 140, 140, 141, 141, 147, 147, 148, 148, 153, 153, 157, 157, 164, 164, 167, 167, 170, 170, 173, 173, 183, 183, 199, 199, 208, 208, 209, 209, 222, 222, 222, 222, 262, 262, 270, 270, 326, 326, 336, 336, 337, 337, 353, 353, 360, 360, 364, 364, 512, 512, 523, 523, 524, 524, 550, 550, 602, 602, 615, 615], "q = (0, 1/2, 1/2)": [24, 24, 26, 26, 37, 37, 42, 42, 47, 47, 56, 56, 61, 61, 63, 63, 68, 68, 72, 72, 75, 75, 77, 77, 79, 79, 80, 80, 83, 83, 90, 90, 90, 90, 94, 94, 98, 98, 100, 100, 105, 105, 105, 105, 110, 110, 116, 116, 119, 119, 124, 124, 127, 127, 129, 129, 137, 137, 137, 137, 143, 143, 144, 144, 144, 144, 149, 149, 149, 149, 157, 157, 163, 163, 166, 166, 170, 170, 171, 171, 191, 191, 199, 199, 209, 209, 209, 209, 222, 222, 223, 223, 264, 264, 266, 266, 328, 328, 334, 334, 337, 337, 352, 352, 363, 363, 363, 363, 517, 517, 521, 521, 523, 523, 534, 534, 607, 607, 615, 615], "q = (1/2, 1/2, 1/2)": [36, 36, 36, 36, 44, 44, 44, 44, 48, 48, 48, 48, 54, 54, 54, 54, 65, 65, 65, 65, 74, 74, 74, 74, 84, 84, 84, 84, 90, 90, 90, 90, 98, 98, 98, 98, 101, 101, 101, 101, 106, 106, 106, 106, 115, 115, 115, 115, 119, 119, 119, 119, 129, 129, 129, 129, 136, 136, 136, 136, 142, 142, 142, 142, 150, 150, 150, 150, 164, 164, 164, 164, 168, 168, 168, 168, 172, 172, 172, 172, 181, 181, 181, 181, 209, 209, 209, 209, 226, 226, 226, 226, 262, 262, 262, 262, 329, 329, 329, 329, 335, 335, 335, 335, 375, 375, 375, 375, 514, 514, 514, 514, 538, 538, 538, 538, 609, 609, 609, 609], "q = (1/2, 1/2, 0)": [37, 37, 37, 37, 42, 42, 42, 42, 46, 46, 46, 46, 57, 57, 57, 57, 67, 67, 67, 67, 74, 74, 74, 74, 82, 82, 82, 82, 90, 90, 90, 90, 96, 96, 96, 96, 101, 101, 101, 101, 107, 107, 107, 107, 115, 115, 115, 115, 120, 120, 120, 120, 130, 130, 130, 130, 135, 135, 135, 135, 140, 140, 140, 140, 154, 154, 154, 154, 157, 157, 157, 157, 168, 168, 168, 168, 173, 173, 173, 173, 181, 181, 181, 181, 209, 209, 209, 209, 227, 227, 227, 227, 262, 262, 262, 262, 328, 328, 328, 328, 336, 336, 336, 336, 375, 375, 375, 375, 514, 514, 514, 514, 539, 539, 539, 539, 609, 609, 609, 609]}, "dispersion_cm-1": {"(ζ, 0, 0)": {"ζ = 0": [0, 0, 0, 24, 34, 41, 42, 49, 53, 55, 56, 58, 58, 58, 60, 64, 66, "…", 574, 600, 604, 613, 616], "ζ = 1/4*": [13, 18, 28, 37, 39, 41, 44, 45, 51, 52, 54, 56, 57, 58, 60, "…", 565, 603, 606, 613, 614], "ζ = 1/2": [20, 20, 38, 38, 41, 41, 42, 42, 50, 50, 51, 51, 53, 53, 62, 62, 67, 67, 67, 67, 71, 71, 71, 71, 80, 80, 89, 89, 89, 89, 91, 91, "…", 521, 521, 530, 530, 550, 550, 608, 608, 611, 611]}, "(0, ζ, 0)": {"ζ = 0": [0, 0, 0, 24, 34, 41, 42, 49, 53, 55, 56, 58, 58, 58, 60, 64, 66, "…", 554, 600, 604, 613, 616], "ζ = 1/4*": [10, 11, 27, 29, 34, 35, 37, 48, 51, 54, 56, 56, 58, 60, 63, "…", 553, 600, 604, 614, 616], "ζ = 1/2": [22, 22, 22, 22, 39, 39, 47, 47, 47, 47, 52, 52, 61, 61, 63, 63, 67, 67, 73, 73, 73, 73, 77, 77, 81, 81, 81, 81, 84, 84, "…", 523, 523, 524, 524, 550, 550, 602, 602, 615, 615]}, "(0, 0, ζ)": {"ζ = 0": [0, 0, 0, 24, 34, 41, 42, 49, 53, 55, 56, 58, 58, 58, 60, 64, 66, "…", 537, 604, 613, 613, 616], "ζ = 1/4*": [10, 11, 17, 23, 29, 39, 45, 50, 52, 55, 55, 57, 57, 58, 58, 63, "…", 535, 606, 611, 615, 616], "ζ = 1/2": [19, 19, 21, 21, 31, 31, 48, 48, 53, 53, 55, 55, 56, 56, 60, 60, 67, 67, 70, 70, 70, 70, 73, 73, 80, 80, 82, 82, 83, 83, "…", 519, 519, 529, 529, 533, 533, 608, 608, 616, 616]}}, "density_of_states": {"bin_width_cm-1": 40, "percent_of_modes": [4, 17, 20, 18, 11, 7, 3, 0, 7, 3, 0, 0, 2, 4, 0, 3]}, "mean_frequency_cm-1": 189, "mean_frequency_by_element_cm-1": {"Ba": 98, "Bi": 111, "O": 361, "Cl": 133}, "debye_temperature_of_the_mean_frequency_K": 362, "widest_gap_cm-1": 105, "branch_groups": [{"branches": 92, "range_cm-1": [0, 250], "kinetic_energy_percent": {"Cl": 39, "Ba": 39, "Bi": 12, "O": 10}}, {"branches": 4, "range_cm-1": [258, 287], "kinetic_energy_percent": {"O": 94}}, {"branches": 12, "range_cm-1": [318, 395], "kinetic_energy_percent": {"O": 94}}, {"branches": 8, "range_cm-1": [500, 574], "kinetic_energy_percent": {"O": 95}}, {"branches": 4, "range_cm-1": [600, 616], "kinetic_energy_percent": {"O": 95}}], "zero_point_energy_meV_per_atom": 35.1, "vibrational_free_energy_meV_per_atom": {"50 K": 34, "100 K": 29, "200 K": 7, "298 K": -25, "600 K": -164, "1000 K": -408}, "vibrational_entropy_J_per_K_mol_atoms": {"50 K": 5.5, "100 K": 14.1, "200 K": 26.8, "298 K": 35.5, "600 K": 52.0, "1000 K": 64.6}, "isochoric_heat_capacity_J_per_K_mol_atoms": {"50 K": 8.9, "100 K": 15.7, "200 K": 20.8, "298 K": 22.7, "600 K": 24.3, "1000 K": 24.7}, "isochoric_specific_heat_at_298_K_J_per_g_K": 0.292, "mean_on_site_force_constant_N_per_m": {"Ba": 96, "Bi": 317, "O": 144, "Cl": 41}, "rms_displacement_along_one_axis_at_298_K_Å": {"Ba": 0.117, "Bi": 0.109, "O": 0.122, "Cl": 0.15}, "rms_displacement_along_one_axis_at_0_K_Å": {"Ba": 0.04, "Bi": 0.035, "O": 0.063, "Cl": 0.065}, "rms_displacement_by_axis_at_298_K_Å": {"Ba": {"a": 0.116, "b": 0.113, "c": 0.122}, "Bi": {"a": 0.108, "b": 0.113, "c": 0.107}, "O": {"a": 0.114, "b": 0.111, "c": 0.14}, "Cl": {"a": 0.158, "b": 0.159, "c": 0.133}}}, "ground_state": {"method": "r²SCAN+rVV10", "program": "dft", "energy_above_hull_meV_per_atom": 0, "magnetic_order": "none"}, "notes_on_the_results": {"notes": ["The optical frequencies at Γ are without the shift of the longitudinal modes, which takes none above the highest.", "The zone's boundary is listed only where a wave doubles the cell. The softest mode there has 51% of its kinetic energy on Ba, 32% on Bi and 11% on Cl, and moves the atoms mostly along b.", "The remaining notes are on the crystal's structure and ground state.", "The ground state's band edges weren't searched for again with spin–orbit coupling, so its gap with that may be too wide."]}, "run_times": {"this_property": ["r²SCAN+rVV10 single point, 147 runs: from 18 s (40 atoms, 16 k-points) to 2.3 min (80 atoms, 8 k-points) on 16 vCPUs, summing to 2.0 h.", "r²SCAN DFPT permittivity and Born charges with their ground state (40 atoms, 12 k-points, further k-points of its own for the field's response): 66 s on 16 vCPUs (AMD EPYC).", "phonopy, phonon spectrum and thermal properties from given force constants (40 atoms): 6 s on 4 vCPUs (AMD EPYC).", "phonopy, phonon density of states from given force constants (40 atoms): 2 s on 4 vCPUs (AMD EPYC).", "phonopy, phonon dispersion from given force constants (40 atoms): 2 s on 4 vCPUs (AMD EPYC).", "Together these used 33 vCPU-hours."]}}